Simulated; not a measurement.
{"formula": "KNa2RhF6", "space_group": "P2_1/c", "property": "band gap", "method": {"name": "HSE06, without phonons or spin–orbit coupling, but for the values that name the coupling", "program": "dft", "known_error": "In our tests on 13 compounds of Ru, Rh or Os without moments, to which it gave under 2.3 eV, HSE06's gap was always wider than the measured one, by 0.35 eV on average."}, "notes": ["If this gap lies between the filled and the empty d levels of Rh, excitations within that shell can absorb light far below it.", "Coordinates of k are in the reciprocal axes of the conventional cell."], "structure": {"cell": {"a": 5.689, "b": 6.144, "c": 9.92, "beta": 124.03}, "sites": [["K", "2a", 0, 0, 0], ["Na", "4e", 0.2135, 0.0272, 0.7155], ["Rh", "2d", 0.5, 0, 0.5], ["F", "4e", 0.1762, 0.1488, 0.481], ["F", "4e", 0.2235, 0.7372, 0.8681], ["F", "4e", 0.4359, 0.1437, 0.3017]], "relaxed_in": "r²SCAN", "starting_structure": "a calculated one from the Alexandria database"}, "values": {"band_gap_eV": 4.72, "gap_type": "indirect, but nearly direct", "valence_top_at": "zone-boundary point k = (0.5, 0, 0)", "conduction_bottom_at": "zone-boundary point k = (0.5, 0.5, 0)", "least_direct_gap_eV": 4.75, "least_direct_gap_at": "zone-boundary point k = (0.5, 0, 0)", "band_gap_with_spin_orbit_eV": 4.62}, "ground_state": {"method": "r²SCAN", "program": "dft", "energy_above_hull_meV_per_atom": 43, "band_gap_eV": 2.8, "magnetic_order": "none"}, "notes_on_the_results": {"notes": ["The gap with spin–orbit coupling is HSE06's, less the 0.10 eV that the coupling takes from the gap in r²SCAN on this structure."]}, "run_times": {"this_property": ["HSE06 single point with band energies (20 atoms, 36 k-points, bands at 8 k-points): 37 s on 16 vCPUs (Intel Xeon).", "r²SCAN+SOC single point with band energies (20 atoms, 36 k-points, with a search for the band edges over many further k-points): 15 s on 16 vCPUs (Intel Xeon).", "Together these used 14 vCPU-minutes.", "Of these, the runs added for a study of the band edges with spin–orbit coupling (methods run: r²SCAN+SOC) used 4.0 vCPU-minutes.", "A calculation may also rest on runs that weren't added for it."]}}